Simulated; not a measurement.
{"formula": "Ca4ZnGa2", "space_group": "R-3m", "property": "plasma frequency and Fermi velocity", "method": {"name": "r²SCAN", "program": "The DFT code and BoltzTraP2 26.3.1", "known_error": "In our tests on 28 metals, its plasma frequencies missed the measured ones by 13% in the median and were mostly too high, most of all in the magnets Fe and FeSn, at 1.7 and 2.6 times the measured."}, "notes": ["BoltzTraP2 interpolated the bands from 2128 irreducible k-points. The sums over the Fermi surface are at 300 K, without spin–orbit coupling. The plasma frequency is Drude's, unscreened. All electrons are taken to have one mean free path λ, which isn't calculated. Correlations that make electrons heavier are left out.", "These are the figures of the magnetic order that is given, and can change much with that order."], "caution": "The crystal's structure or ground state is in some doubt; see the notes after the results.", "structure": {"cell": {"a": 5.15, "c": 25.392}, "sites": [["Ca", "6c", 0, 0, 0.1249], ["Ca", "6c", 0, 0, 0.3751], ["Zn", "3a", 0, 0, 0], ["Ga", "6c", 0, 0, 0.2518]], "relaxed_in": "r²SCAN", "starting_structure": "a calculated one from the Alexandria database"}, "values": {"plasma_frequency_eV": 2.63, "rms_fermi_velocity_1e5_m_per_s": 3.19, "resistivity_times_mean_free_path_1e-16_ohm_m2": 25.6, "lowest_plasma_frequency_eV": 2.53, "highest_plasma_frequency_eV": 2.68, "resistivity_times_mean_free_path_along_best_axis_1e-16_ohm_m2": 24.9, "resistivity_times_mean_free_path_along_worst_axis_1e-16_ohm_m2": 27.3, "spin_polarisation_of_current_percent": -4}, "ground_state": {"method": "r²SCAN", "program": "dft", "energy_above_hull_meV_per_atom": 70, "magnetic_order": "ferromagnetic", "kind_of_order_is_decided_in_this_method": false}, "notes_on_the_results": {"notes": ["The plasma frequency is 2.68 eV in the ab plane and 2.53 along c, with a root mean square of 2.63.", "The resistivity times λ is 24.9 × 10⁻¹⁶ Ω m² in the ab plane and 27.3 along c, with a harmonic mean of 25.6.", "The mean plasma frequency is 1.82 eV for the majority spin and 1.90 eV for the minority spin, which add in squares. In these sums the two spins have 0.17 and 0.55 states per eV and atom, with root-mean-square velocities of 4.55 and 2.63 × 10⁵ m/s. With one relaxation time, the current's spin polarisation is 4%, in favour of the minority spin.", "The remaining notes are on the crystal's structure and ground state.", "The magnetic order is undecided, since a rougher run with opposed spins, which are slight within the atomic spheres, ended near or below parallel spins and wasn't followed up. DFT often gives a metal weak moments that the real one lacks, so this one's may not be real."]}, "run_times": {"this_property": ["r²SCAN single point with band energies, 10 runs (7 atoms, 500 k-points, spin-polarised): from 12 s (bands at 320 k-points) to 87 s (bands at 1,064 k-points) on 16 vCPUs, summing to 5.5 min.", "BoltzTraP2, band interpolation and Boltzmann transport, 5 runs (7 atoms, 9 bands): from 4 s (50 irreducible k-points) to 29 s (2,128 irreducible k-points) on 4 vCPUs (Intel Xeon), summing to 48 s.", "Together these used 92 vCPU-minutes."]}}